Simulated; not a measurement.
{"formula": "TiCrSi", "space_group": "P4/nmm", "property": "magnetocrystalline anisotropy and orbital moments", "method": {"name": "r²SCAN with spin–orbit coupling, in the projected form, by second variation, summed by tetrahedra", "program": "dft", "known_error": "On 20 ferromagnetic metals in our tests, given their measured structures and orders, it had the measured easy direction for 16 and the anisotropy constant within a factor of two for 10, but another order can reverse its sign. r²SCAN has no unique form for spins that can tilt. On 60 random magnets with small cells, in the DFT code but with smearing, older PAW data and coarser k-meshes, the spin–orbit part in its multicollinear form, which we trust less, differed from the projected form's by a median of 21%, and had the other sign for 6. In the projected form, second variation came within 10% of self-consistent runs for 56 of the 58 of those that had both."}, "notes": ["In the calculated order, spins are opposed in all of the Cr–Cr pairs at 2.52 Å and in none at 3.57 Å. The real crystal's pattern can be another.", "The anisotropy is for 0 K, and includes the dipolar energy. We haven't tested the orbital moments against measurements.", "The remaining notes are on the crystal's structure and ground state.", "r²SCAN puts the magnetic metals Cr, Fe and Co too low in energy beside many of their compounds, so one that has been made can seem unstable, most of all where that element is among its competing phases.", "r²SCAN can give a metal moments that are too large, or that the real one lacks, and can choose the wrong order.", "r²SCAN's large moments on Cr made several metals' volumes over 5% too large in our tests."], "caution": "The crystal's structure or ground state is in some doubt; see the notes after the results.", "structure": {"origin_choice": 2, "cell": {"a": 3.567, "c": 6.799}, "sites": [["Ti", "2c", 0.25, 0.25, 0.3563], ["Cr", "2a", 0.75, 0.25, 0], ["Si", "2c", 0.25, 0.25, 0.7363]], "relaxed_in": "r²SCAN", "starting_structure": "a calculated one from the Alexandria database"}, "values": {"anisotropy_constant_MJ_per_m3": 0.047, "anisotropy_energy_meV_per_magnetic_atom": 0.013, "easy_axis": "c", "direction_is_clear_of_the_k_point_error": true, "orbital_moments_μB": {"spins along c": {"Cr": -0.011}, "spins along a": {"Cr": -0.011}}}, "ground_state": {"method": "r²SCAN", "program": "dft", "energy_above_hull_meV_per_atom": 27, "magnetic_order": "antiferromagnetic"}, "notes_on_the_results": {"notes": ["Spin–orbit coupling is added to the collinear state by second variation. In r²SCAN the spin moments within atomic spheres are Cr ±2.52 μB.", "The easy axis is c. Spins at right angles to it, along a, cost 0.0128 meV per magnetic atom more, so K = 0.047 MJ/m³, to within about 0.006 from the k-points and how they are summed.", "In meV per magnetic atom, the energy along a less that along c is made of −0.037 from spin–orbit coupling in second variation with smearing, +0.002 from removing the smearing and +0.047 from the dipolar fields between the atoms (without a sample's shape). Half the change in each element's spin–orbit energy is Ti +0.019, Cr −0.060, Si +0.003. That splits what two elements cause together equally between them, and would add up to the first part if second order were exact.", "Orbital moments are means over a site's atoms, projected on orthogonalised (Löwdin) atomic orbitals, in second variation, and positive where parallel to the atom's spin.", "The dipolar part is summed over the spin density of the run without spin–orbit coupling. It leaves out each atom's field on itself, taking an atom to be all the points that lie nearest to it. With touching spheres as the atoms, it would be +0.050 meV per magnetic atom, in place of +0.047.", "In its projected form, r²SCAN sees the spin density only along the direction that is being tested, so a tilt of the spins away from that direction has no exchange field.", "The finest k-mesh has 2,904 points. The directions' energies are summed on it by tetrahedra, which have no smearing but converge more slowly with the k-mesh. The density, the spin and orbital moments and the elements' shares have a Gaussian smearing of 0.1 eV. The PAW data and the cutoff, of 528 eV, are the defaults of the DFT code.", "The remaining notes are on the crystal's structure and ground state.", "Another structure of this formula, one built by analogy with a form of HfCrSi, in space group Pnma, lies 17 meV per atom below the crystal."]}, "run_times": {"this_property": ["r²SCAN single point (12 atoms, 363 k-points, spin-polarised): 32 s on 4 vCPUs (Intel Xeon).", "NumPy and SciPy, dipolar sum over the spin density: 8 s on 4 vCPUs (Intel Xeon).", "r²SCAN single point with force-theorem magnetic anisotropy, continued from the converged state (12 atoms, 363 k-points, 2,904-point k-mesh for the non-self-consistent bands, spin-polarised): 5.5 min on 4 vCPUs (Intel Xeon).", "Together these used 25 vCPU-minutes."]}}